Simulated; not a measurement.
{"formula": "KMgZnCl5", "space_group": "C2/c", "property": "relaxed structure and formation energy", "method": {"name": "r²SCAN+rVV10", "program": "dft"}, "notes": ["A learned potential took the relaxation's first steps, and DFT finished it. No distortion of lower symmetry was looked for, except any that an order of spins or orbitals brings, so the crystal may be unstable against one.", "The hull is built from a list of measured and predicted phases of these elements, in the same method. Most of those were relaxed by a learned potential and then loosely by DFT, which in a few left the potential's cell as it was.", "A label such as Cl1 counts that element's sites, in the structure's order.", "The formation energy is relative to bcc K, hcp Mg, hcp Zn and Cl₂ molecules.", "Our list of phases has no other structure of this formula, so none was compared.", "The gap of a halide in r²SCAN+rVV10 is typically 25 to 35% too narrow, by our tests."], "structure": {"cell": {"a": 8.453, "b": 11.282, "c": 9.009, "beta": 111.94}, "sites": [["K", "4e", 0, 0.3447, 0.25], ["Mg", "4a", 0, 0, 0], ["Zn", "4e", 0, 0.6867, 0.25], ["Cl", "4e", 0, 0.073, 0.25], ["Cl", "8f", 0.1161, 0.2028, 0.6082], ["Cl", "8f", 0.1895, 0.4297, 0.9417]], "relaxed_in": "r²SCAN+rVV10", "before_relaxation": {"source": "a calculated one from the Alexandria database", "space_group": "C2/c", "cell": {"a": 8.73, "b": 11.536, "c": 9.255, "beta": 113.09}, "sites": [["K", "4e", 0, 0.339, 0.25], ["Mg", "4a", 0, 0, 0], ["Zn", "4e", 0, 0.6877, 0.25], ["Cl", "4e", 0, 0.0684, 0.25], ["Cl", "8f", 0.109, 0.2029, 0.6064], ["Cl", "8f", 0.1918, 0.4329, 0.9306]]}}, "values": {"formation_energy_eV_per_atom": -1.957, "energy_above_hull_meV_per_atom": 9, "cohesive_energy_eV_per_atom": 3.33, "band_gap_eV": 5.22, "gap_is_direct": true, "least_direct_gap_eV": 5.22, "density_g_per_cm3": 2.55, "volume_Å3_per_atom": 24.9, "magnetic_order": "none", "dimensions_of_bonding": 3, "is_polar": false, "nearest_neighbours_Å": {"Zn–Cl": 2.26, "Mg–Cl": 2.4, "K–Cl": 3.06}, "neighbours": {"K": "9 Cl (7 at 3.06 to 3.40 and 2 at 3.81 Å)", "Mg": "6 Cl (2 at 2.40, 2 at 2.54 and 2 at 2.60 Å) [MgCl₆ octahedron, angles 85 to 95°]", "Zn": "4 Cl (2 at 2.26 and 2 at 2.28 Å) [ZnCl₄ tetrahedron, angles 103 to 115°]", "Cl1": "2 Mg at 2.40 Å (140° apart) and 1 K at 3.06 Å", "Cl2": "1 Zn at 2.26 Å, 1 Mg at 2.54 Å and 2 K at 3.06 and 3.40 Å", "Cl3": "1 Zn at 2.28 Å, 1 Mg at 2.60 Å and 2 K at 3.16 and 3.81 Å"}, "shortest_distances_of_other_pairs_Å": {"K–Zn": 3.86}, "lowest_mixture_of_other_formulas": [{"formula": "KMgCl3", "space_group": "Pnma", "share_of_atoms": 0.625, "formation_energy_eV_per_atom": -2.292, "structure_is_from": "Alexandria"}, {"formula": "ZnCl2", "space_group": "P4_2/nmc", "share_of_atoms": 0.375, "formation_energy_eV_per_atom": -1.424, "structure_is_from": "the Materials Project"}], "energy_above_that_mixture_meV_per_atom": 9}, "notes_on_the_results": {"notes": ["Through its 6 Cl, Mg shares corners with 2 Mg (Mg–Cl–Mg 140°) and 4 Zn. Through its 4 Cl, Zn shares corners with 4 Mg. That count leaves out K.", "No moments survive from a start with parallel spins.", "The band gap is direct, at Γ. The valence bands are as high at a point near k = (0, 0.22, 0), to within 0.01 eV. Here k is in the reciprocal axes of the conventional cell."], "on_the_method": {"known_error": "On compounds with a large volume per atom in our tests, it missed measured formation enthalpies by 0.06 eV per atom and volumes by 1.7% on average. Its competing phases and elements may have used any of our builds. Put on one zero, their energies agreed within 0.13 meV per atom in nine of ten, but about one magnetic run in fifty ended in another state."}}, "run_times": {"relaxation_and_ground_state": ["The learned potential PET-MAD, first guess at the structure, which DFT may not use (16 atoms): 15 s on 4 vCPUs (AMD EPYC).", "r²SCAN+rVV10 single point (16 atoms, 24 k-points, spin-polarised): 31 s on 4 vCPUs (Intel Xeon).", "r²SCAN+rVV10 single point (16 atoms, 96 k-points): 5 s on 16 vCPUs (AMD EPYC).", "r²SCAN+rVV10 relaxation (16 atoms, 24 k-points, 5 steps): 15 s on 16 vCPUs (Intel Xeon).", "r²SCAN+rVV10 single point with band energies, 2 runs (16 atoms, 24 k-points): 8 s (bands at 29 k-points) and 10 s (bands at 72 k-points) on 16 vCPUs.", "Together these used 13 vCPU-minutes."]}}